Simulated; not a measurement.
{"material": "amorphous Al₀.₉Mg₀.₁O₀.₈₈N₀.₃₈ on GaN", "family": "amorphous insulators on GaN and silicon carbide", "design": {"channel": "GaN", "host": "Al", "guest": "Mg", "share": 0.1, "nitrogen": 0.3}, "what": "one periodic stack of amorphous Al₀.₉Mg₀.₁O₀.₈₈N₀.₃₈ and GaN(0001), with two interfaces", "formula": "Al55Ga120Mg6H18N145O60", "method": "Quenched from the melt with the learned potential PET-MAD, and partly relaxed in r²SCAN with the channel's inner planes held. The barriers use this stack's line-up, HSE06 edges for the channel, and dielectric-dependent PBE0 edges for the vibrating glass. The channel is two mirrored halves, whose backs are capped with hydrogen and face each other across a gap.", "check_against_measurements": {"summary": "Barriers for holes were compared with 18 photoemission values from three groups, mostly of simple oxides on GaN. A change of insulator within one group's values was 0.63 eV off, against 1.03 eV for predicting no change, but among the metal oxides alone it was hardly better than predicting no change. Barriers for electrons failed the same check (1.6 eV off, no better than no change), and oxynitrides, the interface's own dipole and the other properties are unchecked.", "properties": {"barrier for holes": {"bar": "missed, with an error in a change of 0.63 eV, where 0.5 was allowed and predicting no change gives 1.03", "least_change_taken_as_resolved": "0.65 eV"}}, "failed": {"barrier for electrons": "an error in a change of 1.63 eV, against a bar of 0.50 and 1.60 for predicting no change"}}, "known_limit": "Against 12 measured cases on GaN and SiC, ten of this method's conduction edges were within about 0.8 eV, as often high as low. MgO's was about 3 eV too low, and that of an oxide of Al and Ti 1.5 eV too high. So a change in the barrier for electrons between insulators was no better than predicting none.", "caveats": ["By our own rule, a cell is partly crystallised if its cations' strongest Bragg peak is over half a perfect crystal's. Glassy ones have 0.15 to 0.4 of it, and some lie between.", "The hybrid's gaps of these glasses can miss those of real films by about 2 eV either way. Silica's is 9.9 eV against a measured 8.9 (Afanas'ev and Stesmans, 2000), and MgO's barriers on GaN are 2.3 eV for holes and 0.1 for electrons, against a measured 1.2 and 2.8 (Supardan and colleagues, 2019)."], "against_photoemission": "This very pair wasn't compared. In the check's Al₂O₃ on GaN, the insulator's conduction edge over the channel's valence edge is 0.13 eV above the median of 3 series of measurements (whose values span 0.8 eV), and the barrier for holes is within 0.1 eV of the median of 2 series of measurements (whose values span 0.8 eV). Nitrogen moves the valence edge, and this design may miss by another amount.", "quench_ps": 13.8, "partly_crystallised": false, "strongest_bragg_peak_of_the_cations": 0.259, "barriers_ev": {"electrons": 2.023, "holes": 0.328}, "r2scan_gap_at_one_k_point_ev": 1.225, "largest_force_left_ev_angstrom": 0.075, "structure_from_learned_potential": {"lattice_angstrom": [[9.567, 5.524, 0.0], [-9.567, 5.524, 0.0], [0.0, 0.0, 47.173]], "sites_fractional": [["Ga", 0.9985, 0.5004, 0.5941], ["Ga", 0.1722, 0.8394, 0.5962], ["Ga", 0.9982, 0.0058, 0.595], ["Ga", 0.1652, 0.3361, 0.5944], ["Ga", 0.333, 0.667, 0.5967], ["Ga", 0.3335, 0.1719, 0.5959], ["Ga", 0.4993, 0.5058, 0.5962], ["Ga", 0.6699, 0.8347, 0.5922], ["Ga", 0.4989, 0.0074, 0.5924], ["Ga", 0.6654, 0.34, 0.5932], ["Ga", 0.8366, 0.6684, 0.5927], ["Ga", 0.8309, 0.1694, 0.5931], ["N", 0.1677, 0.6702, 0.5825], ["N", 0.3308, 0.0047, 0.5805], ["N", 0.1661, 0.1689, 0.5813], ["N", 0.3331, 0.5035, 0.5816], ["N", 0.4999, 0.8361, 0.5827], ["N", 0.497, 0.3381, 0.581], ["N", 0.6679, 0.6669, 0.5802], ["N", 0.8337, 0.0042, 0.5802], ["N", 0.6672, 0.1725, 0.5798], ["N", 0.8352, 0.5033, 0.5797], ["N", 0.004, 0.8395, 0.583], ["N", 0.9985, 0.3346, 0.5808], ["Ga", 0.1671, 0.6674, 0.5404], ["Ga", 0.3323, 0.0009, 0.5395], ["Ga", 0.1671, 0.167, 0.54], ["Ga", 0.3338, 0.5005, 0.5401], ["Ga", 0.4993, 0.8331, 0.54], ["Ga", 0.499, 0.3338, 0.5399], ["Ga", 0.6661, 0.6654, 0.5392], ["Ga", 0.834, 0.0009, 0.5391], ["Ga", 0.6671, 0.1677, 0.5389], ["Ga", 0.8336, 0.5, 0.5389], ["Ga", 0.0013, 0.8347, 0.5402], ["Ga", 0.0001, 0.3335, 0.5395], ["N", 0.0, 0.5, 0.5262], ["N", 0.1667, 0.8333, 0.5262], ["N", 0.0, 0.0, 0.5262], ["N", 0.1667, 0.3333, 0.5262], ["N", 0.3333, 0.6667, 0.5262], ["N", 0.3333, 0.1667, 0.5262], ["N", 0.5, 0.5, 0.5262], ["N", 0.6667, 0.8333, 0.5262], ["N", 0.5, 0.0, 0.5262], ["N", 0.6667, 0.3333, 0.5262], ["N", 0.8333, 0.6667, 0.5262], ["N", 0.8333, 0.1667, 0.5262], ["Ga", 0.0, 0.5, 0.4847], ["Ga", 0.1667, 0.8333, 0.4847], ["Ga", 0.0, 0.0, 0.4847], ["Ga", 0.1667, 0.3333, 0.4847], ["Ga", 0.3333, 0.6667, 0.4847], ["Ga", 0.3333, 0.1667, 0.4847], ["Ga", 0.5, 0.5, 0.4847], ["Ga", 0.6667, 0.8333, 0.4847], ["Ga", 0.5, 0.0, 0.4847], ["Ga", 0.6667, 0.3333, 0.4847], ["Ga", 0.8333, 0.6667, 0.4847], ["Ga", 0.8333, 0.1667, 0.4847], ["N", 0.1667, 0.6667, 0.4711], ["N", 0.3333, 1.0, 0.4711], ["N", 0.1667, 0.1667, 0.4711], ["N", 0.3333, 0.5, 0.4711], ["N", 0.5, 0.8333, 0.4711], ["N", 0.5, 0.3333, 0.4711], ["N", 0.6667, 0.6667, 0.4711], ["N", 0.8333, 1.0, 0.4711], ["N", 0.6667, 0.1667, 0.4711], ["N", 0.8333, 0.5, 0.4711], ["N", 0.0, 0.8333, 0.4711], ["N", 1.0, 0.3333, 0.4711], ["Ga", 0.1667, 0.6667, 0.4296], ["Ga", 0.3333, 1.0, 0.4296], ["Ga", 0.1667, 0.1667, 0.4296], ["Ga", 0.3333, 0.5, 0.4296], ["Ga", 0.5, 0.8333, 0.4296], ["Ga", 0.5, 0.3333, 0.4296], ["Ga", 0.6667, 0.6667, 0.4296], ["Ga", 0.8333, 1.0, 0.4296], ["Ga", 0.6667, 0.1667, 0.4296], ["Ga", 0.8333, 0.5, 0.4296], ["Ga", 0.0, 0.8333, 0.4296], ["Ga", 1.0, 0.3333, 0.4296], ["N", 0.0, 0.5, 0.416], ["N", 0.1667, 0.8333, 0.416], ["N", 0.0, 0.0, 0.416], ["N", 0.1667, 0.3333, 0.416], ["N", 0.3333, 0.6667, 0.416], ["N", 0.3333, 0.1667, 0.416], ["N", 0.5, 0.5, 0.416], ["N", 0.6667, 0.8333, 0.416], ["N", 0.5, 0.0, 0.416], ["N", 0.6667, 0.3333, 0.416], ["N", 0.8333, 0.6667, 0.416], ["N", 0.8333, 0.1667, 0.416], ["Ga", 0.0, 0.5, 0.3746], ["Ga", 0.1667, 0.8333, 0.3746], ["Ga", 0.0, 0.0, 0.3746], ["Ga", 0.1667, 0.3333, 0.3746], ["Ga", 0.3333, 0.6667, 0.3746], ["Ga", 0.3333, 0.1667, 0.3746], ["Ga", 0.5, 0.5, 0.3746], ["Ga", 0.6667, 0.8333, 0.3746], ["Ga", 0.5, 0.0, 0.3746], ["Ga", 0.6667, 0.3333, 0.3746], ["Ga", 0.8333, 0.6667, 0.3746], ["Ga", 0.8333, 0.1667, 0.3746], ["N", 0.1667, 0.6667, 0.361], ["N", 0.3333, 1.0, 0.361], ["N", 0.1667, 0.1667, 0.361], ["N", 0.3333, 0.5, 0.361], ["N", 0.5, 0.8333, 0.361], ["N", 0.5, 0.3333, 0.361], ["N", 0.6667, 0.6667, 0.361], ["N", 0.8333, 1.0, 0.361], ["N", 0.6667, 0.1667, 0.361], ["N", 0.8333, 0.5, 0.361], ["N", 0.0, 0.8333, 0.361], ["N", 1.0, 0.3333, 0.361], ["H", 0.3333, 1.0, 0.3394], ["H", 0.1667, 0.1667, 0.3394], ["H", 0.3333, 0.5, 0.3394], ["H", 0.5, 0.8333, 0.3394], ["H", 0.6667, 0.6667, 0.3394], ["H", 0.6667, 0.1667, 0.3394], ["H", 0.8333, 0.5, 0.3394], ["H", 0.0, 0.8333, 0.3394], ["H", 1.0, 0.3333, 0.3394], ["Ga", 0.0008, 0.4988, 0.0027], ["Ga", 0.1643, 0.8326, 0.9998], ["Ga", 0.0028, 0.9966, 0.9971], ["Ga", 0.1632, 0.3298, 0.9987], ["Ga", 0.3352, 0.6703, 0.0025], ["Ga", 0.332, 0.1689, 0.0004], ["Ga", 0.5043, 0.5059, 0.0008], ["Ga", 0.6715, 0.831, 0.0011], ["Ga", 0.505, 0.9993, 0.0005], ["Ga", 0.6698, 0.3345, 0.0008], ["Ga", 0.8369, 0.6667, 0.999], ["Ga", 0.8341, 0.1664, 0.0005], ["N", 0.1677, 0.6687, 0.0146], ["N", 0.3357, 0.0011, 0.0112], ["N", 0.1664, 0.1676, 0.0133], ["N", 0.3318, 0.4986, 0.0117], ["N", 0.5046, 0.8342, 0.0144], ["N", 0.4991, 0.3358, 0.0137], ["N", 0.6687, 0.6656, 0.0148], ["N", 0.837, 0.0003, 0.0123], ["N", 0.668, 0.1653, 0.0144], ["N", 0.8351, 0.4997, 0.0142], ["N", 0.0024, 0.8338, 0.0143], ["N", 0.001, 0.331, 0.0142], ["Ga", 0.1665, 0.6675, 0.0557], ["Ga", 0.3334, 1.0, 0.0545], ["Ga", 0.1658, 0.1662, 0.0546], ["Ga", 0.3328, 0.4989, 0.0547], ["Ga", 0.5014, 0.834, 0.0556], ["Ga", 0.5, 0.3337, 0.0551], ["Ga", 0.6675, 0.6665, 0.0555], ["Ga", 0.8347, 0.0002, 0.0545], ["Ga", 0.6672, 0.1666, 0.0554], ["Ga", 0.8333, 0.5007, 0.0553], ["Ga", 1.0, 0.8336, 0.0549], ["Ga", 0.0003, 0.3326, 0.0554], ["N", 0.0, 0.5, 0.0686], ["N", 0.1667, 0.8333, 0.0686], ["N", 0.0, 0.0, 0.0686], ["N", 0.1667, 0.3333, 0.0686], ["N", 0.3333, 0.6667, 0.0686], ["N", 0.3333, 0.1667, 0.0686], ["N", 0.5, 0.5, 0.0686], ["N", 0.6667, 0.8333, 0.0686], ["N", 0.5, 0.0, 0.0686], ["N", 0.6667, 0.3333, 0.0686], ["N", 0.8333, 0.6667, 0.0686], ["N", 0.8333, 0.1667, 0.0686], ["Ga", 0.0, 0.5, 0.1101], ["Ga", 0.1667, 0.8333, 0.1101], ["Ga", 0.0, 0.0, 0.1101], ["Ga", 0.1667, 0.3333, 0.1101], ["Ga", 0.3333, 0.6667, 0.1101], ["Ga", 0.3333, 0.1667, 0.1101], ["Ga", 0.5, 0.5, 0.1101], ["Ga", 0.6667, 0.8333, 0.1101], ["Ga", 0.5, 0.0, 0.1101], ["Ga", 0.6667, 0.3333, 0.1101], ["Ga", 0.8333, 0.6667, 0.1101], ["Ga", 0.8333, 0.1667, 0.1101], ["N", 0.1667, 0.6667, 0.1237], ["N", 0.3333, 1.0, 0.1237], ["N", 0.1667, 0.1667, 0.1237], ["N", 0.3333, 0.5, 0.1237], ["N", 0.5, 0.8333, 0.1237], ["N", 0.5, 0.3333, 0.1237], ["N", 0.6667, 0.6667, 0.1237], ["N", 0.8333, 1.0, 0.1237], ["N", 0.6667, 0.1667, 0.1237], ["N", 0.8333, 0.5, 0.1237], ["N", 0.0, 0.8333, 0.1237], ["N", 1.0, 0.3333, 0.1237], ["Ga", 0.1667, 0.6667, 0.1652], ["Ga", 0.3333, 1.0, 0.1652], ["Ga", 0.1667, 0.1667, 0.1652], ["Ga", 0.3333, 0.5, 0.1652], ["Ga", 0.5, 0.8333, 0.1652], ["Ga", 0.5, 0.3333, 0.1652], ["Ga", 0.6667, 0.6667, 0.1652], ["Ga", 0.8333, 1.0, 0.1652], ["Ga", 0.6667, 0.1667, 0.1652], ["Ga", 0.8333, 0.5, 0.1652], ["Ga", 0.0, 0.8333, 0.1652], ["Ga", 1.0, 0.3333, 0.1652], ["N", 0.0, 0.5, 0.1787], ["N", 0.1667, 0.8333, 0.1787], ["N", 0.0, 0.0, 0.1787], ["N", 0.1667, 0.3333, 0.1787], ["N", 0.3333, 0.6667, 0.1787], ["N", 0.3333, 0.1667, 0.1787], ["N", 0.5, 0.5, 0.1787], ["N", 0.6667, 0.8333, 0.1787], ["N", 0.5, 0.0, 0.1787], ["N", 0.6667, 0.3333, 0.1787], ["N", 0.8333, 0.6667, 0.1787], ["N", 0.8333, 0.1667, 0.1787], ["Ga", 0.0, 0.5, 0.2202], ["Ga", 0.1667, 0.8333, 0.2202], ["Ga", 0.0, 0.0, 0.2202], ["Ga", 0.1667, 0.3333, 0.2202], ["Ga", 0.3333, 0.6667, 0.2202], ["Ga", 0.3333, 0.1667, 0.2202], ["Ga", 0.5, 0.5, 0.2202], ["Ga", 0.6667, 0.8333, 0.2202], ["Ga", 0.5, 0.0, 0.2202], ["Ga", 0.6667, 0.3333, 0.2202], ["Ga", 0.8333, 0.6667, 0.2202], ["Ga", 0.8333, 0.1667, 0.2202], ["N", 0.1667, 0.6667, 0.2338], ["N", 0.3333, 1.0, 0.2338], ["N", 0.1667, 0.1667, 0.2338], ["N", 0.3333, 0.5, 0.2338], ["N", 0.5, 0.8333, 0.2338], ["N", 0.5, 0.3333, 0.2338], ["N", 0.6667, 0.6667, 0.2338], ["N", 0.8333, 1.0, 0.2338], ["N", 0.6667, 0.1667, 0.2338], ["N", 0.8333, 0.5, 0.2338], ["N", 0.0, 0.8333, 0.2338], ["N", 1.0, 0.3333, 0.2338], ["H", 0.3333, 1.0, 0.2554], ["H", 0.1667, 0.1667, 0.2554], ["H", 0.3333, 0.5, 0.2554], ["H", 0.5, 0.8333, 0.2554], ["H", 0.6667, 0.6667, 0.2554], ["H", 0.6667, 0.1667, 0.2554], ["H", 0.8333, 0.5, 0.2554], ["H", 0.0, 0.8333, 0.2554], ["H", 1.0, 0.3333, 0.2554], ["O", 0.1529, 0.3263, 0.6333], ["Al", 0.2778, 0.7615, 0.6567], ["Al", 0.8475, 0.5185, 0.8455], ["O", 0.1668, 0.9138, 0.8251], ["Al", 0.1592, 0.1824, 0.6481], ["O", 0.253, 0.439, 0.6848], ["N", 0.9522, 0.3298, 0.9075], ["O", 0.4502, 0.5391, 0.7543], ["O", 0.2631, 0.0862, 0.7795], ["O", 0.1402, 0.7966, 0.9598], ["O", 0.7582, 0.4274, 0.7868], ["N", 0.7201, 0.8069, 0.7415], ["O", 0.2698, 0.5588, 0.8679], ["Al", 0.618, 0.1446, 0.7481], ["Al", 0.6409, 0.6312, 0.7578], ["N", 0.6679, 0.3486, 0.6337], ["Al", 0.165, 0.1635, 0.9445], ["O", 0.3214, 0.0661, 0.6887], ["Al", 0.4295, 0.4986, 0.7941], ["Al", 0.9915, 0.3382, 0.945], ["Al", 0.078, 0.5597, 0.7088], ["O", 0.4565, 0.479, 0.8325], ["Al", 0.6478, 0.7867, 0.8907], ["Mg", 0.958, 0.1352, 0.8994], ["O", 0.0269, 0.4322, 0.7775], ["O", 0.9788, 0.1932, 0.8609], ["O", 0.796, 0.9559, 0.8913], ["N", 0.9465, 0.99, 0.8233], ["Al", 0.8035, 0.3176, 0.6995], ["O", 0.3345, 0.2174, 0.9598], ["Al", 0.6828, 0.5182, 0.6996], ["N", 0.0383, 0.9981, 0.9586], ["N", 0.8619, 0.6971, 0.8453], ["N", 0.7282, 0.9527, 0.6814], ["N", 0.4141, 0.8701, 0.8242], ["O", 0.4635, 0.3547, 0.7837], ["O", 0.7202, 0.8317, 0.6302], ["Al", 0.1779, 0.0628, 0.7086], ["Al", 0.0995, 0.4333, 0.8112], ["Al", 0.9102, 0.9247, 0.7529], ["Mg", 0.1821, 0.8167, 0.8984], ["Al", 0.6574, 0.6271, 0.8335], ["O", 0.7068, 0.6728, 0.6832], ["Al", 0.1868, 0.3036, 0.7086], ["N", 0.3387, 0.999, 0.8788], ["Al", 0.8905, 0.0897, 0.8018], ["Al", 0.8204, 0.4715, 0.7526], ["N", 0.9952, 0.6116, 0.7397], ["O", 0.4168, 0.9049, 0.6732], ["N", 0.6168, 0.7484, 0.8524], ["O", 0.0502, 0.2543, 0.8094], ["N", 0.2566, 0.1889, 0.8446], ["Al", 0.997, 0.8252, 0.946], ["Al", 0.0659, 0.8013, 0.7545], ["Al", 0.6958, 0.6739, 0.6452], ["Mg", 0.4125, 0.6731, 0.838], ["N", 0.8506, 0.0646, 0.7647], ["O", 0.5263, 0.3681, 0.6859], ["O", 0.5986, 0.0, 0.727], ["O", 0.5442, 0.9906, 0.9605], ["O", 0.5005, 0.0591, 0.63], ["Al", 0.6601, 0.165, 0.9485], ["Al", 0.5665, 0.0572, 0.8174], ["O", 0.9762, 0.4843, 0.633], ["O", 0.4638, 0.7795, 0.7619], ["Mg", 0.1088, 0.4502, 0.6585], ["Al", 0.5066, 0.8207, 0.9475], ["Al", 0.4015, 0.6466, 0.7351], ["O", 0.531, 0.5081, 0.9588], ["O", 0.8368, 0.5081, 0.8853], ["O", 0.8347, 0.6498, 0.6332], ["N", 0.5228, 0.5236, 0.6368], ["Al", 0.4537, 0.3292, 0.8473], ["Mg", 0.7855, 0.9454, 0.85], ["O", 0.3383, 0.7073, 0.9636], ["O", 0.7133, 0.2393, 0.865], ["O", 0.8306, 0.2001, 0.9609], ["N", 0.6345, 0.1776, 0.6836], ["Mg", 0.4098, 0.5793, 0.6658], ["O", 0.3239, 0.6559, 0.6364], ["Al", 0.8584, 0.6856, 0.8877], ["Al", 0.2931, 0.0908, 0.8155], ["Al", 0.2774, 0.1343, 0.8815], ["O", 0.2105, 0.7789, 0.7727], ["Al", 0.2734, 0.868, 0.8462], ["O", 0.7873, 0.1349, 0.6327], ["O", 0.0741, 0.2877, 0.7342], ["Al", 0.6611, 0.1849, 0.6448], ["O", 0.4656, 0.2769, 0.883], ["Al", 0.5277, 0.151, 0.8805], ["O", 0.8063, 0.4797, 0.6848], ["Al", 0.3685, 0.2222, 0.7577], ["N", 0.7923, 0.2976, 0.7386], ["O", 0.142, 0.7143, 0.8616], ["O", 0.4974, 0.1984, 0.7375], ["N", 0.1754, 0.6366, 0.9121], ["N", 0.6371, 0.3029, 0.9622], ["Al", 0.7965, 0.3348, 0.8979], ["O", 0.9913, 0.0405, 0.6346], ["O", 0.0398, 0.4963, 0.964], ["O", 0.1486, 0.6452, 0.6778], ["N", 0.0539, 0.9288, 0.7312], ["O", 0.1254, 0.2979, 0.9577], ["Al", 0.6831, 0.6687, 0.9456], ["O", 0.6578, 0.4469, 0.8367], ["Al", 0.0844, 0.1622, 0.8374], ["O", 0.6258, 0.6309, 0.7952], ["O", 0.6334, 0.1896, 0.9127], ["O", 0.0044, 0.8005, 0.9085], ["Al", 0.3502, 0.0242, 0.6522], ["O", 0.1681, 0.1549, 0.9068], ["Al", 0.8654, 0.2513, 0.8486], ["O", 0.1243, 0.1524, 0.6845], ["Al", 0.9793, 0.8443, 0.8193], ["O", 0.9497, 0.8121, 0.7806], ["Al", 0.8178, 0.9995, 0.6484], ["O", 0.2859, 0.232, 0.7266], ["O", 0.979, 0.3903, 0.6919], ["Al", 0.3337, 0.6484, 0.8997], ["N", 0.9768, 0.4436, 0.841], ["O", 0.7103, 0.6772, 0.9074], ["Al", 0.6015, 0.3464, 0.8036], ["Al", 0.1681, 0.6569, 0.9491], ["O", 0.7002, 0.5298, 0.7369], ["O", 0.2216, 0.862, 0.6356], ["Al", 0.5865, 0.9875, 0.6899], ["O", 0.7581, 0.1031, 0.8248], ["N", 0.8374, 0.6844, 0.9605], ["Al", 0.1277, 0.5986, 0.7617], ["N", 0.5676, 0.0339, 0.7792], ["N", 0.5013, 0.7662, 0.9117], ["Al", 0.8366, 0.4984, 0.6469], ["Al", 0.0987, 0.5432, 0.8751], ["Al", 0.5077, 0.3423, 0.9534], ["O", 0.4899, 0.6975, 0.7022], ["Al", 0.6478, 0.9284, 0.7564], ["Al", 0.3942, 0.8611, 0.7842], ["N", 0.3302, 0.1828, 0.6374], ["O", 0.6383, 0.7919, 0.9621], ["Al", 0.9359, 0.2641, 0.7532], ["N", 0.4912, 0.1793, 0.8244], ["Al", 0.6784, 0.7995, 0.7029], ["Al", 0.5034, 0.3528, 0.647], ["O", 0.2859, 0.5368, 0.8042], ["O", 0.2226, 0.59, 0.7326], ["Al", 0.4878, 0.2018, 0.7001]]}, "structure_after_r2scan": {"lattice_angstrom": [[9.567, 5.524, 0.0], [-9.567, 5.524, 0.0], [0.0, 0.0, 47.173]], "sites_fractional": [["Ga", 0.9993, 0.4993, 0.5944], ["Ga", 0.1735, 0.8381, 0.5965], ["Ga", 0.999, 0.0047, 0.5952], ["Ga", 0.1656, 0.3345, 0.5947], ["Ga", 0.3335, 0.6655, 0.5971], ["Ga", 0.3343, 0.1709, 0.5962], ["Ga", 0.5006, 0.5048, 0.5965], ["Ga", 0.6706, 0.8335, 0.5925], ["Ga", 0.4999, 0.0069, 0.5927], ["Ga", 0.6666, 0.3391, 0.5936], ["Ga", 0.8375, 0.6674, 0.5931], ["Ga", 0.8317, 0.1681, 0.5933], ["N", 0.1686, 0.6691, 0.5825], ["N", 0.3317, 0.0037, 0.5806], ["N", 0.1667, 0.1678, 0.5813], ["N", 0.3338, 0.5025, 0.5818], ["N", 0.5006, 0.8352, 0.5828], ["N", 0.4983, 0.3372, 0.5811], ["N", 0.6692, 0.6664, 0.5803], ["N", 0.8344, 0.0031, 0.5802], ["N", 0.6684, 0.1718, 0.5798], ["N", 0.8362, 0.5027, 0.5798], ["N", 0.0049, 0.8384, 0.5831], ["N", 0.9992, 0.3336, 0.5809], ["Ga", 0.1672, 0.6673, 0.5405], ["Ga", 0.3324, 0.001, 0.5397], ["Ga", 0.1673, 0.167, 0.5401], ["Ga", 0.3338, 0.5004, 0.5403], ["Ga", 0.4993, 0.833, 0.5402], ["Ga", 0.4992, 0.3338, 0.5401], ["Ga", 0.6663, 0.6653, 0.5394], ["Ga", 0.8341, 0.0008, 0.5392], ["Ga", 0.6672, 0.1678, 0.5391], ["Ga", 0.8336, 0.4999, 0.5391], ["Ga", 0.0014, 0.8346, 0.5404], ["Ga", 0.0001, 0.3334, 0.5396], ["N", 0.0, 0.5, 0.5262], ["N", 0.1667, 0.8333, 0.5262], ["N", 0.0, 0.0, 0.5262], ["N", 0.1667, 0.3333, 0.5262], ["N", 0.3333, 0.6667, 0.5262], ["N", 0.3333, 0.1667, 0.5262], ["N", 0.5, 0.5, 0.5262], ["N", 0.6667, 0.8333, 0.5262], ["N", 0.5, 0.0, 0.5262], ["N", 0.6667, 0.3333, 0.5262], ["N", 0.8333, 0.6667, 0.5262], ["N", 0.8333, 0.1667, 0.5262], ["Ga", 0.0, 0.5, 0.4847], ["Ga", 0.1667, 0.8333, 0.4847], ["Ga", 0.0, 0.0, 0.4847], ["Ga", 0.1667, 0.3333, 0.4847], ["Ga", 0.3333, 0.6667, 0.4847], ["Ga", 0.3333, 0.1667, 0.4847], ["Ga", 0.5, 0.5, 0.4847], ["Ga", 0.6667, 0.8333, 0.4847], ["Ga", 0.5, 0.0, 0.4847], ["Ga", 0.6667, 0.3333, 0.4847], ["Ga", 0.8333, 0.6667, 0.4847], ["Ga", 0.8333, 0.1667, 0.4847], ["N", 0.1667, 0.6667, 0.4711], ["N", 0.3333, 1.0, 0.4711], ["N", 0.1667, 0.1667, 0.4711], ["N", 0.3333, 0.5, 0.4711], ["N", 0.5, 0.8333, 0.4711], ["N", 0.5, 0.3333, 0.4711], ["N", 0.6667, 0.6667, 0.4711], ["N", 0.8333, 1.0, 0.4711], ["N", 0.6667, 0.1667, 0.4711], ["N", 0.8333, 0.5, 0.4711], ["N", 0.0, 0.8333, 0.4711], ["N", 1.0, 0.3333, 0.4711], ["Ga", 0.1667, 0.6667, 0.4296], ["Ga", 0.3333, 1.0, 0.4296], ["Ga", 0.1667, 0.1667, 0.4296], ["Ga", 0.3333, 0.5, 0.4296], ["Ga", 0.5, 0.8333, 0.4296], ["Ga", 0.5, 0.3333, 0.4296], ["Ga", 0.6667, 0.6667, 0.4296], ["Ga", 0.8333, 1.0, 0.4296], ["Ga", 0.6667, 0.1667, 0.4296], ["Ga", 0.8333, 0.5, 0.4296], ["Ga", 0.0, 0.8333, 0.4296], ["Ga", 1.0, 0.3333, 0.4296], ["N", 0.0, 0.5, 0.416], ["N", 0.1667, 0.8333, 0.416], ["N", 0.0, 0.0, 0.416], ["N", 0.1667, 0.3333, 0.416], ["N", 0.3333, 0.6667, 0.416], ["N", 0.3333, 0.1667, 0.416], ["N", 0.5, 0.5, 0.416], ["N", 0.6667, 0.8333, 0.416], ["N", 0.5, 0.0, 0.416], ["N", 0.6667, 0.3333, 0.416], ["N", 0.8333, 0.6667, 0.416], ["N", 0.8333, 0.1667, 0.416], ["Ga", 0.0, 0.5, 0.3746], ["Ga", 0.1667, 0.8333, 0.3746], ["Ga", 0.0, 0.0, 0.3746], ["Ga", 0.1667, 0.3333, 0.3746], ["Ga", 0.3333, 0.6667, 0.3746], ["Ga", 0.3333, 0.1667, 0.3746], ["Ga", 0.5, 0.5, 0.3746], ["Ga", 0.6667, 0.8333, 0.3746], ["Ga", 0.5, 0.0, 0.3746], ["Ga", 0.6667, 0.3333, 0.3746], ["Ga", 0.8333, 0.6667, 0.3746], ["Ga", 0.8333, 0.1667, 0.3746], ["N", 0.1667, 0.6667, 0.361], ["N", 0.3333, 1.0, 0.361], ["N", 0.1667, 0.1667, 0.361], ["N", 0.3333, 0.5, 0.361], ["N", 0.5, 0.8333, 0.361], ["N", 0.5, 0.3333, 0.361], ["N", 0.6667, 0.6667, 0.361], ["N", 0.8333, 1.0, 0.361], ["N", 0.6667, 0.1667, 0.361], ["N", 0.8333, 0.5, 0.361], ["N", 0.0, 0.8333, 0.361], ["N", 1.0, 0.3333, 0.361], ["H", 0.3333, 1.0, 0.3394], ["H", 0.1667, 0.1667, 0.3394], ["H", 0.3333, 0.5, 0.3394], ["H", 0.5, 0.8333, 0.3394], ["H", 0.6667, 0.6667, 0.3394], ["H", 0.6667, 0.1667, 0.3394], ["H", 0.8333, 0.5, 0.3394], ["H", 0.0, 0.8333, 0.3394], ["H", 1.0, 0.3333, 0.3394], ["Ga", 0.9987, 0.496, 0.0024], ["Ga", 0.1611, 0.8288, 0.9994], ["Ga", 0.0009, 0.9933, 0.9969], ["Ga", 0.1601, 0.326, 0.9986], ["Ga", 0.3324, 0.6672, 0.002], ["Ga", 0.33, 0.1665, 1.0], ["Ga", 0.502, 0.5021, 0.0003], ["Ga", 0.6683, 0.8275, 0.001], ["Ga", 0.5026, 0.9966, 1.0], ["Ga", 0.6666, 0.3307, 0.0004], ["Ga", 0.834, 0.6642, 0.9987], ["Ga", 0.8305, 0.1632, 0.0009], ["N", 0.1656, 0.6658, 0.0146], ["N", 0.3332, 0.9982, 0.011], ["N", 0.1647, 0.1649, 0.0134], ["N", 0.3297, 0.4957, 0.0116], ["N", 0.5017, 0.8315, 0.0143], ["N", 0.4968, 0.333, 0.0137], ["N", 0.6657, 0.6623, 0.0147], ["N", 0.8344, 0.9971, 0.0123], ["N", 0.6647, 0.1621, 0.0146], ["N", 0.8329, 0.4968, 0.0139], ["N", 0.0001, 0.8307, 0.0144], ["N", 0.9988, 0.3283, 0.0142], ["Ga", 0.1662, 0.6673, 0.0555], ["Ga", 0.3331, 0.9997, 0.0542], ["Ga", 0.1657, 0.166, 0.0545], ["Ga", 0.3327, 0.4986, 0.0544], ["Ga", 0.501, 0.8338, 0.0554], ["Ga", 0.4997, 0.3335, 0.0549], ["Ga", 0.6671, 0.6661, 0.0553], ["Ga", 0.8344, 0.9997, 0.0543], ["Ga", 0.6666, 0.1663, 0.0553], ["Ga", 0.8331, 0.5004, 0.0549], ["Ga", 0.9997, 0.8332, 0.0547], ["Ga", 0.0001, 0.3324, 0.0553], ["N", 0.0, 0.5, 0.0686], ["N", 0.1667, 0.8333, 0.0686], ["N", 0.0, 0.0, 0.0686], ["N", 0.1667, 0.3333, 0.0686], ["N", 0.3333, 0.6667, 0.0686], ["N", 0.3333, 0.1667, 0.0686], ["N", 0.5, 0.5, 0.0686], ["N", 0.6667, 0.8333, 0.0686], ["N", 0.5, 0.0, 0.0686], ["N", 0.6667, 0.3333, 0.0686], ["N", 0.8333, 0.6667, 0.0686], ["N", 0.8333, 0.1667, 0.0686], ["Ga", 0.0, 0.5, 0.1101], ["Ga", 0.1667, 0.8333, 0.1101], ["Ga", 0.0, 0.0, 0.1101], ["Ga", 0.1667, 0.3333, 0.1101], ["Ga", 0.3333, 0.6667, 0.1101], ["Ga", 0.3333, 0.1667, 0.1101], ["Ga", 0.5, 0.5, 0.1101], ["Ga", 0.6667, 0.8333, 0.1101], ["Ga", 0.5, 0.0, 0.1101], ["Ga", 0.6667, 0.3333, 0.1101], ["Ga", 0.8333, 0.6667, 0.1101], ["Ga", 0.8333, 0.1667, 0.1101], ["N", 0.1667, 0.6667, 0.1237], ["N", 0.3333, 1.0, 0.1237], ["N", 0.1667, 0.1667, 0.1237], ["N", 0.3333, 0.5, 0.1237], ["N", 0.5, 0.8333, 0.1237], ["N", 0.5, 0.3333, 0.1237], ["N", 0.6667, 0.6667, 0.1237], ["N", 0.8333, 1.0, 0.1237], ["N", 0.6667, 0.1667, 0.1237], ["N", 0.8333, 0.5, 0.1237], ["N", 0.0, 0.8333, 0.1237], ["N", 1.0, 0.3333, 0.1237], ["Ga", 0.1667, 0.6667, 0.1652], ["Ga", 0.3333, 1.0, 0.1652], ["Ga", 0.1667, 0.1667, 0.1652], ["Ga", 0.3333, 0.5, 0.1652], ["Ga", 0.5, 0.8333, 0.1652], ["Ga", 0.5, 0.3333, 0.1652], ["Ga", 0.6667, 0.6667, 0.1652], ["Ga", 0.8333, 1.0, 0.1652], ["Ga", 0.6667, 0.1667, 0.1652], ["Ga", 0.8333, 0.5, 0.1652], ["Ga", 0.0, 0.8333, 0.1652], ["Ga", 1.0, 0.3333, 0.1652], ["N", 0.0, 0.5, 0.1787], ["N", 0.1667, 0.8333, 0.1787], ["N", 0.0, 0.0, 0.1787], ["N", 0.1667, 0.3333, 0.1787], ["N", 0.3333, 0.6667, 0.1787], ["N", 0.3333, 0.1667, 0.1787], ["N", 0.5, 0.5, 0.1787], ["N", 0.6667, 0.8333, 0.1787], ["N", 0.5, 0.0, 0.1787], ["N", 0.6667, 0.3333, 0.1787], ["N", 0.8333, 0.6667, 0.1787], ["N", 0.8333, 0.1667, 0.1787], ["Ga", 0.0, 0.5, 0.2202], ["Ga", 0.1667, 0.8333, 0.2202], ["Ga", 0.0, 0.0, 0.2202], ["Ga", 0.1667, 0.3333, 0.2202], ["Ga", 0.3333, 0.6667, 0.2202], ["Ga", 0.3333, 0.1667, 0.2202], ["Ga", 0.5, 0.5, 0.2202], ["Ga", 0.6667, 0.8333, 0.2202], ["Ga", 0.5, 0.0, 0.2202], ["Ga", 0.6667, 0.3333, 0.2202], ["Ga", 0.8333, 0.6667, 0.2202], ["Ga", 0.8333, 0.1667, 0.2202], ["N", 0.1667, 0.6667, 0.2338], ["N", 0.3333, 1.0, 0.2338], ["N", 0.1667, 0.1667, 0.2338], ["N", 0.3333, 0.5, 0.2338], ["N", 0.5, 0.8333, 0.2338], ["N", 0.5, 0.3333, 0.2338], ["N", 0.6667, 0.6667, 0.2338], ["N", 0.8333, 1.0, 0.2338], ["N", 0.6667, 0.1667, 0.2338], ["N", 0.8333, 0.5, 0.2338], ["N", 0.0, 0.8333, 0.2338], ["N", 1.0, 0.3333, 0.2338], ["H", 0.3333, 1.0, 0.2554], ["H", 0.1667, 0.1667, 0.2554], ["H", 0.3333, 0.5, 0.2554], ["H", 0.5, 0.8333, 0.2554], ["H", 0.6667, 0.6667, 0.2554], ["H", 0.6667, 0.1667, 0.2554], ["H", 0.8333, 0.5, 0.2554], ["H", 0.0, 0.8333, 0.2554], ["H", 1.0, 0.3333, 0.2554], ["O", 0.1508, 0.3219, 0.6333], ["Al", 0.278, 0.7587, 0.6572], ["Al", 0.844, 0.5123, 0.845], ["O", 0.1673, 0.9142, 0.825], ["Al", 0.1597, 0.1802, 0.6487], ["O", 0.2537, 0.4318, 0.6845], ["N", 0.941, 0.3162, 0.9087], ["O", 0.4526, 0.5349, 0.7538], ["O", 0.2648, 0.0851, 0.7796], ["O", 0.1337, 0.7881, 0.9599], ["O", 0.7577, 0.4203, 0.788], ["N", 0.721, 0.8032, 0.7414], ["O", 0.2696, 0.5578, 0.8671], ["Al", 0.6168, 0.1389, 0.7483], ["Al", 0.6431, 0.6279, 0.7578], ["N", 0.6698, 0.3471, 0.634], ["Al", 0.1613, 0.1575, 0.9442], ["O", 0.3224, 0.0644, 0.6887], ["Al", 0.4301, 0.4969, 0.7937], ["Al", 0.9853, 0.33, 0.9455], ["Al", 0.0778, 0.5559, 0.7094], ["O", 0.4544, 0.4815, 0.8322], ["Al", 0.6454, 0.7812, 0.8905], ["Mg", 0.9513, 0.1313, 0.9], ["O", 0.0249, 0.4274, 0.7774], ["O", 0.9733, 0.1851, 0.8612], ["O", 0.7918, 0.9509, 0.8924], ["N", 0.9456, 0.9858, 0.8234], ["Al", 0.8045, 0.3141, 0.7001], ["O", 0.3314, 0.2129, 0.9596], ["Al", 0.6864, 0.5166, 0.7004], ["N", 0.0369, 0.992, 0.9586], ["N", 0.862, 0.6923, 0.8449], ["N", 0.7293, 0.9502, 0.6816], ["N", 0.4144, 0.8662, 0.8243], ["O", 0.4636, 0.3512, 0.7843], ["O", 0.7209, 0.8294, 0.6302], ["Al", 0.1769, 0.0571, 0.7089], ["Al", 0.0995, 0.4293, 0.8109], ["Al", 0.9109, 0.9195, 0.7529], ["Mg", 0.1806, 0.8157, 0.8977], ["Al", 0.6598, 0.6265, 0.8333], ["O", 0.7084, 0.6696, 0.6835], ["Al", 0.1869, 0.299, 0.709], ["N", 0.3368, 0.9981, 0.8783], ["Al", 0.8881, 0.0842, 0.8018], ["Al", 0.8221, 0.4654, 0.7538], ["N", 0.9959, 0.6058, 0.7401], ["O", 0.418, 0.9032, 0.673], ["N", 0.6195, 0.7471, 0.8523], ["O", 0.0473, 0.2502, 0.8098], ["N", 0.2566, 0.1903, 0.8445], ["Al", 0.9928, 0.819, 0.9455], ["Al", 0.066, 0.7955, 0.7545], ["Al", 0.697, 0.6724, 0.6457], ["Mg", 0.4156, 0.6694, 0.8376], ["N", 0.8505, 0.0589, 0.7646], ["O", 0.5295, 0.3669, 0.6863], ["O", 0.5972, 0.9948, 0.727], ["O", 0.5402, 0.9856, 0.9602], ["O", 0.5018, 0.0592, 0.6299], ["Al", 0.6564, 0.1603, 0.9475], ["Al", 0.5651, 0.0526, 0.8173], ["O", 0.9775, 0.4826, 0.6331], ["O", 0.4656, 0.7744, 0.7623], ["Mg", 0.1097, 0.4468, 0.659], ["Al", 0.5021, 0.815, 0.9471], ["Al", 0.4032, 0.6435, 0.7353], ["O", 0.5276, 0.5016, 0.9586], ["O", 0.8355, 0.5035, 0.885], ["O", 0.8346, 0.6467, 0.6334], ["N", 0.5244, 0.5215, 0.6369], ["Al", 0.4508, 0.3334, 0.8477], ["Mg", 0.7876, 0.9456, 0.8509], ["O", 0.3334, 0.702, 0.9633], ["O", 0.7136, 0.2385, 0.8645], ["O", 0.8248, 0.1941, 0.9617], ["N", 0.6348, 0.175, 0.6838], ["Mg", 0.4111, 0.5761, 0.6664], ["O", 0.3234, 0.6525, 0.6367], ["Al", 0.8558, 0.6802, 0.8871], ["Al", 0.294, 0.091, 0.8156], ["Al", 0.275, 0.132, 0.8812], ["O", 0.212, 0.7743, 0.7726], ["Al", 0.2747, 0.8683, 0.8456], ["O", 0.7875, 0.1322, 0.6326], ["O", 0.0761, 0.2854, 0.7348], ["Al", 0.6621, 0.1825, 0.6451], ["O", 0.4622, 0.2775, 0.8832], ["Al", 0.525, 0.1516, 0.8789], ["O", 0.8083, 0.4772, 0.6851], ["Al", 0.3699, 0.2202, 0.7579], ["N", 0.7921, 0.292, 0.739], ["O", 0.1421, 0.716, 0.8608], ["O", 0.4982, 0.1957, 0.7378], ["N", 0.1716, 0.632, 0.9111], ["N", 0.6317, 0.2963, 0.9621], ["Al", 0.7929, 0.33, 0.8977], ["O", 0.9921, 0.0377, 0.6346], ["O", 0.0373, 0.4907, 0.9639], ["O", 0.1493, 0.643, 0.6784], ["N", 0.052, 0.9203, 0.7307], ["O", 0.1199, 0.2901, 0.9582], ["Al", 0.678, 0.6636, 0.945], ["O", 0.6525, 0.4437, 0.8371], ["Al", 0.0816, 0.1577, 0.8376], ["O", 0.6268, 0.6282, 0.795], ["O", 0.6267, 0.1867, 0.9119], ["O", 0.0009, 0.7955, 0.9081], ["Al", 0.3523, 0.0219, 0.6526], ["O", 0.1655, 0.1512, 0.9067], ["Al", 0.8649, 0.2481, 0.8482], ["O", 0.1218, 0.1469, 0.6849], ["Al", 0.9796, 0.8413, 0.8191], ["O", 0.9497, 0.8073, 0.7804], ["Al", 0.8187, 0.997, 0.6487], ["O", 0.2862, 0.2276, 0.7265], ["O", 0.9794, 0.3866, 0.692], ["Al", 0.3303, 0.6418, 0.8994], ["N", 0.9773, 0.4413, 0.8408], ["O", 0.7074, 0.6704, 0.907], ["Al", 0.5992, 0.3402, 0.8044], ["Al", 0.1634, 0.6507, 0.9482], ["O", 0.7023, 0.5247, 0.7376], ["O", 0.2234, 0.8601, 0.6356], ["Al", 0.587, 0.9839, 0.6902], ["O", 0.7566, 0.0994, 0.8247], ["N", 0.8324, 0.6798, 0.9603], ["Al", 0.1303, 0.594, 0.762], ["N", 0.5672, 0.0286, 0.7791], ["N", 0.4977, 0.7564, 0.9118], ["Al", 0.8389, 0.497, 0.6475], ["Al", 0.1011, 0.5477, 0.8732], ["Al", 0.5042, 0.3361, 0.9519], ["O", 0.4909, 0.6954, 0.7022], ["Al", 0.6481, 0.9243, 0.7568], ["Al", 0.3949, 0.8556, 0.7844], ["N", 0.3311, 0.1817, 0.6375], ["O", 0.6323, 0.7851, 0.9624], ["Al", 0.9355, 0.2574, 0.7535], ["N", 0.4906, 0.1743, 0.8252], ["Al", 0.6796, 0.7968, 0.7031], ["Al", 0.5049, 0.351, 0.6476], ["O", 0.2845, 0.5331, 0.8029], ["O", 0.2241, 0.5859, 0.7325], ["Al", 0.4878, 0.1998, 0.7006]]}, "definitions": "The barrier for holes is the channel's valence edge less the insulator's, and that for electrons is the insulator's conduction edge less the channel's. By our own rule, the glass's valence edge passes over one filled level for every 20 anions, which in oxides usually puts it 0.2 to 0.7 eV under the highest, and with nitrogen can put it further. Its conduction edge passes over up to as many empty levels that are spread over fewer than ten atoms.", "run_times": ["r²SCAN and HSE06 on the channel's crystal (4 atoms): 11 s on 16 vCPUs (Intel Xeon).", "melt, quench and vibrations of the glass with PET-MAD, 6 runs (131 atoms): 2,316 to 3,597 s each on 4 vCPUs (AMD EPYC).", "r²SCAN relaxation of the glass in the DFT code, 6 runs (131 atoms): 83 to 249 s each on 16 vCPUs (AMD EPYC, Intel Xeon).", "levels of the glass in the DFT code, once with HSE06 and twice with dielectric-dependent PBE0, 6 runs (131 atoms): 194 to 344 s each on 16 vCPUs (AMD EPYC, Intel Xeon).", "melt and quench of the insulator on the channel with PET-MAD, 10 runs (314 atoms): 769 to 3,253 s each on 16 vCPUs (AMD EPYC, Intel Xeon).", "r²SCAN relaxation of the stack in the DFT code, 10 runs (404 atoms): 302 to 786 s each on 16 vCPUs (AMD EPYC, Intel Xeon)."]}